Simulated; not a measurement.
{"title": "A matched pair for the selective deposition of Ru: Ru(EtCp)₂, with hexyne as the inhibitor, on Cu(111) and on SiOCH", "precursor": "Ru(EtCp)₂ [bis(ethylcyclopentadienyl)ruthenium]", "inhibitor": "hexyne [3-hexyne]", "co-reactant": "H₂ [hydrogen]", "series": ["Selective deposition: Ru(EtCp)₂ [bis(ethylcyclopentadienyl)ruthenium], after hexyne [3-hexyne], on two surfaces. The first is each member in turn, and the second is methylated amorphous SiO₂ (a model of SiOCH), with 2.8 Si–CH₃ and 1.4 OH per nm²", "Selective deposition: each precursor, after hexyne [3-hexyne], on two surfaces. The first is bare Cu(111), and the second is methylated amorphous SiO₂ (a model of SiOCH), with 2.8 Si–CH₃ and 1.4 OH per nm²", "Selective deposition: Ru(EtCp)₂ [bis(ethylcyclopentadienyl)ruthenium], after each inhibitor, on two surfaces. The first is bare Cu(111), and the second is methylated amorphous SiO₂ (a model of SiOCH), with 2.8 Si–CH₃ and 1.4 OH per nm²"], "method": "Plane-wave PAW DFT, on periodic slabs. Learned potentials quenched any glass and proposed the poses and paths, and r²SCAN+rVV10 refined the lowest, so it gives the structures, bond lengths and charges. The other functionals' energies are single points on those structures, with hybrids only where the slab has a gap. A lower pose or path may exist, and only a few sorts of first reaction were searched. On a layer those were up to three sorts at what is left of the surface, and one attack on the inhibitor.", "known_errors": "Such calculations failed our test of whether they predict a measured selectivity. A kinetic rule, which we fixed beforehand, turned their energies into a call of growth on one surface, on the other, or with no selectivity. It was right for 22 of 50 published cases (44%), where always saying “no selectivity” is right for 25. Of the 25 selective cases it got 6 and had 3 backwards, and it called 9 of the other 25 selective. Where all the functionals agreed it was right for 19 of 38. On 24 further cases it got 11, as does that same guess. This tests the slabs, the energies and that rule together, and says nothing of any one energy's accuracy. The simpler comparisons of rates that are given here weren't tested themselves, and neither they nor the methods' agreement should be read as a forecast of whether or where a film grows. Each surface is one small, ideal patch, which is taken to stay as it is. A rate is that of the most reactive site that was found, however scarce, so a face with few such sites can seem as reactive as one with many. Steps, grain boundaries, dirt, later reactions, the precursor's decomposition in the gas and the growth of nuclei are left out, so a ratio of first steps' rates isn't a film's selectivity. This method's transition states missed our check against measurements: r²SCAN+rVV10 put 18 of 19, mostly of small molecules on silicon and metals, lower against the gas than experiments do, and was off by 0.38 eV on average (76% of their mean size, or 3.7 decades in a rate at 250 °C), and rev-vdW-DF2 by 0.30 eV (59%). A second check judged r²SCAN+rVV10's mean errors by pass marks that we fixed beforehand. Its measurements are mostly of small molecules, and its desorptions mostly of weakly bound ones, near 200 K. The 55 free-energy barriers to desorption from metals were 22% off, mostly too high, which passes, but is no better than guessing one value for all (rev-vdW-DF2 was 30% off, mostly too low, and misses). Without Au and Ag r²SCAN+rVV10's error is 32%, which would miss. The 31 on bare oxides and graphite were 18% off, which passes (rev-vdW-DF2 was 29% off, and misses). The 20 prefactors of desorption were 1.5 decades off, mostly too high, which only just passes, but is no better than guessing one value for all. The 16 free-energy barriers to a first reaction on metals were 26% off, mostly too low, which misses (rev-vdW-DF2 was 26% off, mostly too low, and misses). The 14 free-energy barriers to a layer's decomposition on metals were 51% off, mostly too high, which misses, and is no better than guessing one value for all (rev-vdW-DF2 was 50% off, and misses). The worst was four times too high, in a perfect layer that left its fragments no free site, and 3 more layers gave no value. The 10 chances that a precursor reacts at a collision were 4.2 decades off, too high in 8, which misses, and is no better than guessing one value for all (rev-vdW-DF2 was 4.0 decades off, too high in 8, and misses). About half of those references are our estimates from the dose that saturates a face, whereas the calculation is for its best site. The 12 chances that H₂ or CH₄ reacts at a collision with a metal were 1.6 decades off, too high in 12, which passes (rev-vdW-DF2 was 1.0 decades off, too high in 10, and passes). The 43 full layers' densities were 27% off, which misses. On metals the outcome was right for 42 of 43 molecules that react on heating, and 18 of 27 that leave whole, which misses. Another 5 of its slowest cases hadn't ended. No rate was checked for a precursor of Mo, Ru or Hf, on a native oxide, or for any precursor on a layer. The SiOCH slab may not be in its lowest form. ", "definitions": "Energies are electronic ones, in eV, with no zero-point term. A binding energy, a top and a reaction energy count from the surface and the molecule apart, and are negative where they lie lower. A reaction's top is its highest saddle, or what stands in for one, and its products may lie higher still. Its barrier is that top above the whole molecule's bound state, as it's given. No barrier was searched between that state and the gas or a path's start, so the desorption barrier is taken as the binding's size. A reaction's values are those of the site where its path was followed, and its product may lie lower at another. A table of the fastest reaction's rates takes each method's own fastest at each temperature. But on a layer each reaction's way in from the gas was followed too, and gives the top where it's the harder step. A layer's loss counts from the intact layer, with any co-reactant apart. It's that of one of the better-held molecules, so a weaker one may go sooner, and the last ones later. A method that has no value for it is given r²SCAN+rVV10's in the fates. Those and the uptakes are a freshly dosed layer's, before any co-reactant. A star marks what is bound to the surface, and ·H a molecule or ligand that has taken up a hydrogen.", "rates": {"about": "Rates are by transition-state theory, from each named method's energies on r²SCAN+rVV10's structures, with a value for each temperature. The spread is the range of the methods' logarithms. rev-vdW-DF2 and optB88-vdW are close kin, so their agreement shows little. Gases are ideal, with their translation, rigid rotation, symmetry number and spin. Calculated vibrations are r²SCAN+rVV10's harmonic ones, of the whole molecule and of the surface's light atoms that it engages. A small imaginary one counts as real, and any under 50 cm⁻¹ is raised to that. Estimated vibrations come from a rule of ours, which turns a gas's rigid motions into soft vibrations and is fitted to calculated ones, so their prefactors are only typical ones. On 919 calculated states, most of them outside that fit, it misses the free energy's thermal part by 12% on average (about 13-fold in a rate at 280 °C), and by far more with bulky ligands, so it's shifted to match a like calculated state where there is one. For a bulky precursor that is bonded or reacting on an insulator's layer, that shift instead comes from fits of ours to how tightly its structure is held, made on about 4,000 calculated states. With each face left out in turn, they miss those states' thermal part by 5% on average (about threefold in a rate at 250 °C). They're less sure in the most crowded states, and at a top that is no saddle. On a conductor's layer the same fits are used, and are less sure, since they were made on insulators. They're corrected there by half of their mean miss on the clean face, for that precursor or else for others. Every site is taken to cover 0.2 nm², to match the calculated one, to ignore its neighbours and to trap each molecule that strikes it while it's empty. Desorption follows from that by detailed balance. “At once” marks a constant over kT/h, about 10¹³ s⁻¹, where this theory fails and no spread is given. A reaction's rate is how fast an unreacted site is converted for good, if that were its only reaction. A product can fall back until its by-product leaves, or until a further step uses it up, which is assumed to take a second. Only the time that a site spends unreacted is counted, so a rate can exceed that step's. A layer's group that leaves as a molecule counts as lost only once it's in the gas. An H atom that splits off an arriving molecule on a metal is assumed not to return. The rate includes the wait for a molecule, so it can't exceed the collisions, and methods that all reach that limit may still differ on the barrier. Tunnelling, other conformers and a weakly bound molecule's free gliding are left out, so the spread isn't the whole error. These are single steps on an ideal face, and not rates of growth.", "celsius": [150, 250, 350], "pressures_Pa": {"precursor": 10, "inhibitor": 100, "co-reactant": 100}}, "surfaces": {"Cu(111)": {"is": "bare Cu(111)", "work_function_eV": {"r²SCAN+rVV10": 4.93}}, "SiOCH": {"is": "methylated amorphous SiO₂ (a model of SiOCH), with 2.8 Si–CH₃ and 1.4 OH per nm²", "note": "This is one patch of 1.5 nm² of one glass, whose sites differ from each other and from other patches'. It has strained small rings, and hollows about 5 Å deep. Its methyls are all on top, where a real low-k film also has them inside, and often pores.", "slab's_band_edges_from_the_vacuum_eV": {"r²SCAN+rVV10": {"highest_filled": -7.73, "lowest_empty": -1.43}, "HSE06-D3(BJ)": {"highest_filled": -8.57, "lowest_empty": -1.24}}}}, "precursor_on_the_clean_surfaces": {"Cu(111)": {"cell": "0.88 nm², 64 atoms before the gas, 4×4 k-points and 510 eV", "whole_molecule": {"shortest_distances_Å": {"its H to the face's Cu": 2.29}, "bader_charge_of_the_bound_molecule_e": -0.06, "binding_energy_eV": {"r²SCAN+rVV10": -1.11, "rev-vdW-DF2": -0.88, "optB88-vdW": -1.16, "spread": "0.28 eV (25%)"}, "vibrations": "calculated", "desorption": {"log10_prefactor_per_second_at_250_C": 16.8, "log10_rate_constant_per_second": {"r²SCAN+rVV10": [4.1, 6.6, 8.2], "rev-vdW-DF2": [6.8, 8.8, 10.0], "optB88-vdW": [3.6, 6.1, 7.8], "spread": [3.2, 2.7, 2.2]}}}, "fastest_reaction_by_r²SCAN+rVV10_at_250_C": {"equation": "Ru(EtCp)₂ → C₁₄H₁₇Ru* + H*, by C–H scission", "doubts": ["Some of these results are doubtful; see the notes after them."], "sort": "scission of one of its C–H bonds", "lengths_at_its_top_Å": {"C–H, parting": 1.61}, "bader_charge_of_the_gas's_atoms_at_its_end_e": -0.65, "barrier_eV": {"r²SCAN+rVV10": 1.07, "rev-vdW-DF2": 1.22, "optB88-vdW": 1.33, "spread": "0.26 eV (24%)"}, "top_eV": {"r²SCAN+rVV10": -0.04, "rev-vdW-DF2": 0.34, "optB88-vdW": 0.17, "spread": "0.38 eV"}, "reaction_energy_eV": {"r²SCAN+rVV10": -1.02, "rev-vdW-DF2": -0.47, "optB88-vdW": -0.62, "spread": "0.55 eV (54%)"}, "vibrations": "calculated and estimated", "log10_prefactor_per_second_at_250_C": 12.4, "notes_on_the_results": {"doubts": ["By r²SCAN+rVV10 at 250 °C its H could return within a second, so its rate holds only if that H is carried off.", "On its path the molecule comes near its periodic image, so the values include that contact."]}}, "log10_rate_of_the_fastest_reaction_per_site_per_second": {"r²SCAN+rVV10": [1.4, 1.3, 1.0], "rev-vdW-DF2": [-2.8, -2.4, -2.1], "optB88-vdW": [-1.5, -0.8, -0.7], "spread": [4.2, 3.7, 3.1]}, "other_reactions": [{"equation": "Ru(EtCp)₂ → Ru(EtCp)* + EtCp*", "doubts": ["Its top is the highest structure on the lowest way through all that DFT's search calculated, and may be no true saddle.", "Some of these results are doubtful; see the notes after them."], "r²SCAN+rVV10": {"reaction_energy_eV": -0.8}, "notes_on_the_results": {"doubts": ["At 250 °C its product mostly falls back.", "On its path the molecule comes near its periodic image, so the values include that contact."]}}]}, "SiOCH": {"cell": "1.45 nm², 109 atoms before the gas, 1×1 k-points and 540 eV", "whole_molecule": {"shortest_distances_Å": {"its C to the face's H": 2.1}, "bader_charge_of_the_bound_molecule_e": 0.03, "binding_energy_eV": {"r²SCAN+rVV10": -0.84, "rev-vdW-DF2": -0.77, "optB88-vdW": -1.1, "HSE06-D3(BJ)": -0.97, "ωB97M-V": -0.9, "spread": "0.33 eV (39%)"}, "vibrations": "calculated", "desorption": {"log10_prefactor_per_second_at_250_C": 17.3, "log10_rate_constant_per_second": {"r²SCAN+rVV10": [8.6, 10.3, 11.4], "rev-vdW-DF2": [9.3, 10.9, 11.9], "optB88-vdW": [5.5, 7.8, 9.3], "HSE06-D3(BJ)": [7.0, 9.0, 10.3], "ωB97M-V": [7.8, 9.6, 10.8], "spread": [3.8, 3.1, 2.6]}}}, "fastest_reaction_by_r²SCAN+rVV10_at_250_C": {"equation": "O–H* + Ru(EtCp)₂ → O–Ru(EtCp)* + EtCpH", "doubts": ["Some of these results are doubtful; see the notes after them."], "sort": "exchange of its EtCp with the face's O–H", "lengths_at_its_top_Å": {"O–H, parting": 1.24, "H–C, forming": 1.35, "Ru–O, forming": 2.17}, "barrier_eV": {"r²SCAN+rVV10": 2.02, "rev-vdW-DF2": 1.98, "optB88-vdW": 1.91, "HSE06-D3(BJ)": 2.21, "ωB97M-V": 2.35, "spread": "0.44 eV (22%)"}, "top_eV": {"r²SCAN+rVV10": 1.18, "rev-vdW-DF2": 1.2, "optB88-vdW": 0.81, "HSE06-D3(BJ)": 1.24, "ωB97M-V": 1.44, "spread": "0.63 eV (53%)"}, "reaction_energy_with_the_by_product_in_the_gas_eV": {"r²SCAN+rVV10": 1.98, "rev-vdW-DF2": 1.89, "optB88-vdW": 1.57, "HSE06-D3(BJ)": 1.96, "ωB97M-V": 2.02, "spread": "0.45 eV (23%)"}, "desorption_barrier_of_the_by_product_eV": {"r²SCAN+rVV10": 1.73, "rev-vdW-DF2": 1.62, "optB88-vdW": 1.71, "HSE06-D3(BJ)": 1.57, "ωB97M-V": 1.57, "spread": "0.16 eV (9%)"}, "vibrations": "calculated", "log10_prefactor_per_second_at_250_C": 12.2, "notes_on_the_results": {"doubts": ["A stretch of its way has no located saddle, and a higher one may lie there."]}}, "log10_rate_of_the_fastest_reaction_per_site_per_second": {"r²SCAN+rVV10": [-18.6, -14.5, -11.5], "rev-vdW-DF2": [-17.8, -13.6, -10.9], "optB88-vdW": [-13.9, -10.6, -8.3], "HSE06-D3(BJ)": [-18.7, -14.3, -11.4], "ωB97M-V": [-19.5, -15.1, -12.5], "spread": [5.6, 4.5, 4.2]}}}, "inhibitor_on_the_clean_surfaces": {"Cu(111)": {"cell": "0.88 nm², 64 atoms before the gas, 4×4 k-points and 510 eV", "whole_molecule": {"shortest_distances_Å": {"its C to the face's Cu": 2.06}, "its_most_stretched_bond": "C–C, by 14%", "bader_charge_of_the_bound_molecule_e": -0.64, "binding_energy_eV": {"r²SCAN+rVV10": -1.9, "rev-vdW-DF2": -1.41, "optB88-vdW": -1.36, "spread": "0.54 eV (28%)"}, "vibrations": "calculated", "desorption": {"log10_prefactor_per_second_at_250_C": 18.7, "log10_rate_constant_per_second": {"r²SCAN+rVV10": [-3.5, 0.7, 3.6], "rev-vdW-DF2": [2.3, 5.4, 7.5], "optB88-vdW": [3.0, 6.0, 8.0], "spread": [6.5, 5.3, 4.4]}}}, "fastest_reaction_by_r²SCAN+rVV10_at_250_C": {"equation": "hexyne → C₆H₉* + H*, by C–H scission", "doubts": ["Some of these results are doubtful; see the notes after them."], "sort": "scission of one of its C–H bonds", "lengths_at_its_top_Å": {"C–H, parting": 1.68}, "bader_charge_of_the_gas's_atoms_at_its_end_e": -0.85, "barrier_eV": {"r²SCAN+rVV10": 1.2, "rev-vdW-DF2": 1.21, "optB88-vdW": 1.3, "spread": "0.10 eV (8%)"}, "top_eV": {"r²SCAN+rVV10": -0.71, "rev-vdW-DF2": -0.2, "optB88-vdW": -0.06, "spread": "0.65 eV (92%)"}, "reaction_energy_eV": {"r²SCAN+rVV10": -1.31, "rev-vdW-DF2": -0.74, "optB88-vdW": -0.63, "spread": "0.68 eV (52%)"}, "vibrations": "calculated", "log10_prefactor_per_second_at_250_C": 13.7, "notes_on_the_results": {"doubts": ["By r²SCAN+rVV10 at 250 °C its H could return within a second, so its rate holds only if that H is carried off.", "Its reaction energy is that of a lower form of the product, to which no way was calculated."]}}, "log10_rate_of_the_fastest_reaction_per_site_per_second": {"r²SCAN+rVV10": [1.2, 3.6, 5.0], "rev-vdW-DF2": [1.0, 3.1, 2.9], "optB88-vdW": [0.0, 1.9, 1.7], "spread": [1.2, 1.7, 3.3]}}}, "inhibitor_layers": {"Cu(111)": {"form": "a layer of C₆H₉ from hexyne, held by C–Cu bonds (hexyne → C₆H₉* + ½ H₂)", "molecules_in_the_cell": 4, "molecules_per_nm2": 2.7, "height_Å": 4.5, "bonds_to_the_face": {"C–Cu": {"for_each_molecule": 7.0, "mean_Å": 2.12}}, "share_of_the_face_hidden_from_above": 0.88, "widest_opening_from_above_Å": 2.2, "widest_opening_with_one_missing_Å": 3.4, "energy_of_adding_the_first_eV": {"r²SCAN+rVV10": -0.95, "rev-vdW-DF2": -0.55, "optB88-vdW": -0.5, "spread": "0.45 eV (47%)"}}, "SiOCH": {"no_layer": "No layer was built, since by r²SCAN+rVV10 the whole molecule leaves within a second even at 100 °C, and no reaction that was found would leave a lasting product within an hour at 1 kPa and up to 400 °C."}}, "precursor_on_a_full_layer": {"Cu(111)": {"note": "These take the layer as given, though r²SCAN+rVV10 doesn't show it to stay at 150 °C.", "cell": "1.48 nm², with 168 atoms in the slab and its layer, 2×2 k-points and a cutoff of 510 eV", "not_searched": ["No attack on the inhibitor was searched, since none of the usual sorts suits it and this precursor."], "whole_molecule": {"shortest_distances_Å": {"its Ru to an inhibitor's H": 2.91}, "height_of_its_Ru_above_the_undisturbed_layer's_highest_heavy_atom_Å": 2.3, "bader_charge_of_the_bound_molecule_e": 0.02, "binding_energy_eV": {"r²SCAN+rVV10": -0.67, "rev-vdW-DF2": -0.56, "optB88-vdW": -0.8, "spread": "0.24 eV (36%)"}, "vibrations": "estimated", "desorption": {"log10_prefactor_per_second_at_250_C": 18.2, "log10_rate_constant_per_second": {"r²SCAN+rVV10": [11.5, 12.8, "at once"], "rev-vdW-DF2": [12.8, "at once", "at once"], "optB88-vdW": [10.1, 11.6, 12.7], "spread": [2.7, null, null]}}}, "fastest_reaction_by_r²SCAN+rVV10_at_250_C": {"equation": "Ru(EtCp)₂ → C₁₄H₁₇Ru* + H*, by C–H scission", "doubts": ["Some of these results are doubtful; see the notes after them."], "sort": "scission of one of its C–H bonds", "lengths_at_its_top_Å": {"C–H, parting": 1.76}, "barrier_eV": {"r²SCAN+rVV10": 1.82, "rev-vdW-DF2": 1.88, "optB88-vdW": 1.91, "spread": "0.09 eV (5%)"}, "reaction_energy_eV": {"r²SCAN+rVV10": 0.37, "rev-vdW-DF2": 0.64, "optB88-vdW": 0.41, "spread": "0.27 eV (73%)"}, "vibrations": "estimated", "log10_prefactor_per_second_at_250_C": 13.1, "notes_on_the_results": {"doubts": ["By r²SCAN+rVV10 at 250 °C its H could return within a second, so its rate holds only if that H is carried off.", "Its saddle wasn't followed down to the reactants and the products.", "The search moved inhibitors by up to 2.0 Å across the face, and the energies include that. No barrier to those moves was calculated, so the layer may block more than this shows."]}}, "log10_rate_of_the_fastest_reaction_per_site_per_second": {"r²SCAN+rVV10": [-13.8, -11.4, -9.7], "rev-vdW-DF2": [-15.8, -13.1, -11.1], "optB88-vdW": [-13.3, -11.0, -9.4], "spread": [2.5, 2.1, 1.7]}}}, "precursor_on_a_layer_with_one_molecule_missing": {"Cu(111)": {"note": "These take the layer as given, though r²SCAN+rVV10 doesn't show it to stay at 150 °C.", "cell": "1.48 nm², with 153 atoms in the slab and its layer, 2×2 k-points and a cutoff of 510 eV", "not_searched": ["No attack on the inhibitor was searched, since none of the usual sorts suits it and this precursor.", "The products of scission of its Ru–EtCp bond didn't keep their bonds as DFT relaxed them."], "whole_molecule": {"shortest_distances_Å": {"its H to the face's Cu": 2.77}, "height_of_its_Ru_above_the_undisturbed_layer's_highest_heavy_atom_Å": 1.5, "bader_charge_of_the_bound_molecule_e": -0.02, "binding_energy_eV": {"r²SCAN+rVV10": -1.04, "rev-vdW-DF2": -0.89, "optB88-vdW": -1.19, "spread": "0.30 eV (29%)"}, "vibrations": "estimated", "desorption": {"log10_prefactor_per_second_at_250_C": 18.2, "log10_rate_constant_per_second": {"r²SCAN+rVV10": [7.2, 9.3, 10.7], "rev-vdW-DF2": [8.9, 10.7, 11.9], "optB88-vdW": [5.4, 7.9, 9.5], "spread": [3.5, 2.8, 2.4]}}}, "fastest_reaction_by_r²SCAN+rVV10_at_250_C": {"equation": "Ru(EtCp)₂ → C₁₄H₁₇Ru* + H*, by C–H scission", "doubts": ["Some of these results are doubtful; see the notes after them."], "sort": "scission of one of its C–H bonds", "lengths_at_its_top_Å": {"C–H, parting": 1.73}, "barrier_eV": {"r²SCAN+rVV10": 1.67, "rev-vdW-DF2": 1.81, "optB88-vdW": 1.88, "spread": "0.21 eV (13%)"}, "top_eV": {"r²SCAN+rVV10": 0.63, "rev-vdW-DF2": 0.92, "optB88-vdW": 0.69, "spread": "0.29 eV (46%)"}, "reaction_energy_eV": {"r²SCAN+rVV10": -0.44, "rev-vdW-DF2": 0.04, "optB88-vdW": -0.15, "spread": "0.48 eV (109%)"}, "vibrations": "estimated", "log10_prefactor_per_second_at_250_C": 12.8, "notes_on_the_results": {"doubts": ["By r²SCAN+rVV10 at 250 °C its H could return within a second, so its rate holds only if that H is carried off.", "The search moved inhibitors by up to 2.5 Å across the face, and the energies include that. No barrier to those moves was calculated, so the layer may block more than this shows."]}}, "log10_rate_of_the_fastest_reaction_per_site_per_second": {"r²SCAN+rVV10": [-7.9, -6.7, -5.9], "rev-vdW-DF2": [-11.4, -9.5, -8.2], "optB88-vdW": [-8.7, -7.3, -6.4], "spread": [3.5, 2.8, 2.3]}}}, "comparison": {"about": "These are calculated steps on ideal slabs, and no forecast of whether or where a film grows, even where the methods agree. A rule that we built on such steps called 22 of 50 published cases of selective deposition rightly (44%), where always saying “no selectivity” gets 25. What follows comes from the same states as the rates above. The precursor's uptake is how often an empty site gains it for at least a second. Where the bound molecule stays that long, every collision is assumed to count, less any that a calculated saddle before that state turns back. Otherwise it's the collisions times the chance of its likeliest reaction that leaves its central atom there. It has a range where a product can fall back or carry that atom off, or where the whole molecule, if it ignored its neighbours, would fill most sites but leaves within a second, as the further step that uses that state up takes a second or no time. Where r²SCAN+rVV10 has a by-product leave within that second, its calculated exit is the further step, and gives no range. By our own criterion the inhibitor stays where a lone molecule takes the layer's form within 100 s at 100 Pa, and then can't return to the gas within a second. A form that loses an H to a metal, or an acidic one to a bare metallic nitride's N or a metal's adsorbed O (whose hop to the metal is assumed), stays instead unless it's over 0.2 eV uphill in free energy, with that H adsorbed or gone as H₂ at 0.1 Pa, and always where we lack the H's energy. The layer is then taken to be complete, unless heat removes one of its molecules, or takes one over the top of a scission on a metal (other than a β hydrogen's), within a second, which may only thin it, and the precursor then has no rate. Nor has it where a form that wouldn't last crosses such a top, or loses one of two fragments other than H, sooner than it returns to the gas. Otherwise, where no form stays the surface is taken to be clean, though a few molecules may still break there, and where only another form does, whose layer wasn't calculated, the precursor has no rate. A layer is full by our own cut-off on what a further molecule gains, and a missing molecule's site is as it was before the inhibitor came. Further bonds, cross-links and reactions of a molecule's leftover ligands are left out, and only a few sorts of loss were searched. A form that has given off a by-product is assumed not to return, though on a hydroxylated oxide it might, by taking a neighbouring OH's proton.", "the_inhibitor's_fate": {"Cu(111)": {"note": "These leave out its decomposition, which has no calculated rate.", "r²SCAN+rVV10": ["stays in another form", "stays unless it decomposes", "stays unless it decomposes"], "rev-vdW-DF2": ["stays but may not fill its layer", "stays but may not fill its layer", "stays only if its by-product can't return"], "optB88-vdW": ["stays but may not fill its layer", "stays only if its by-product can't return", "stays only if its by-product can't return"]}, "SiOCH": {"r²SCAN+rVV10": ["reacts too slowly to stay", "reacts too slowly to stay", "reacts too slowly to stay"], "rev-vdW-DF2": ["reacts too slowly to stay", "reacts too slowly to stay", "reacts too slowly to stay"], "optB88-vdW": ["reacts too slowly to stay", "reacts too slowly to stay", "reacts too slowly to stay"], "HSE06-D3(BJ)": ["reacts too slowly to stay", "reacts too slowly to stay", "reacts too slowly to stay"], "ωB97M-V": ["reacts too slowly to stay", "reacts too slowly to stay", "reacts too slowly to stay"]}}, "log10_of_the_precursor's_uptake_on_Cu(111)_over_that_on_SiOCH": {"without the inhibitor": {"r²SCAN+rVV10": ["16.4 to 22.8", 15.8, 12.6], "rev-vdW-DF2": ["12.1 to 15.0", 11.2, 8.9], "optB88-vdW": ["9.4 to 18.1", 9.8, 7.6], "spread": [7.8, 6.0, 5.0]}}, "at_250_C": {"the inhibitor": "By r²SCAN+rVV10, on Cu(111) the inhibitor stays unless it decomposes, and on SiOCH it reacts too slowly to stay. On Cu(111) the layer's form lasts only if the H that it loses is carried off. On Cu(111) no rate is given for the layer's loss by heat or H₂.", "without the inhibitor": "By r²SCAN+rVV10, on Cu(111) the precursor is taken up by reacting (Ru(EtCp)₂ → C₁₄H₁₇Ru* + H*, by C–H scission), at about 10^1 s⁻¹. On Cu(111) that holds only if the H that it loses doesn't return. On SiOCH the precursor is taken up by reacting (O–H* + Ru(EtCp)₂ → O–Ru(EtCp)* + EtCpH), at under 10^-10 s⁻¹. On SiOCH part of that reaction's way has no calculated top, so the rate may be too high. Its calculated uptake is at least tenfold faster on Cu(111) by all 3 methods."}}, "run_times": {"about": "Measured hours of all the calculations that this pair draws on, most of which other records share. A card is a GPU.", "programs": ["dft", "dft", "PET-MAD-S 1.6.0", "simple-dftd3 1.7"], "r²SCAN+rVV10": {"core_hours": 1225.39, "card_hours": 0.04}, "rev-vdW-DF2": {"core_hours": 135.68}, "optB88-vdW": {"core_hours": 130.59}, "HSE06-D3(BJ)": {"core_hours": 0.17, "card_hours": 0.06}, "ωB97M-V": {"core_hours": 0.42, "card_hours": 0.14}, "searches, and other runs": {"core_hours": 351.41, "card_hours": 0.17}}}